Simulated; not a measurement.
{"material": "ZrSi₂ on In₂AsP(001)", "family": "semiconductors under one contact", "design": {"semiconductor": "In2AsP", "face": "(001)", "contact": "ZrSi2"}, "name": "ZrSi₂ on In₂AsP(001)", "semiconductor": "In2AsP", "semiconductor_face": "(001)", "contact": "ZrSi2", "contact_structure": "C49", "contact_space_group": "Cmcm", "spin": "none, so any magnetic order is left out", "terminating_element": null, "segregated_element": null, "method": "Periodic cells of alternating semiconductor and contact, each with two interfaces and its own orientation of the contact, which takes the strain. The learned potential PET-MAD chose each cell's endings and arrangement. Our DFT code then relaxed all but the semiconductor's middle in r²SCAN (PAW, 480 eV). A barrier joins r²SCAN's Fermi level to the bulk's HSE06 band edges through the electrostatic potential in that middle, with spin–orbit coupling in the valence edge. It and the interface energy are means of the cell's two interfaces. The interface energy is against the bulk semiconductor and the strained contact, whose strain energy is the learned potential's, at the chemical potentials given, which are in the middle of any range that is left free, and against the pure element for any added atoms. That with no reservoir has each cell at the potentials that favour it least, of those that the two crystals allow with the difference between the two mixed elements held as given. A relaxation has settled once its forces are under 0.12 eV/Å and the next step promises under 0.03 eV, or once they are under 0.35 eV/Å and two steps have gained under 0.03 eV.", "check_against_measurements": {"summary": "The calculated electron barriers were compared with 84 published values, for cleanly laid metals and a few silicides on 16 semiconductors, and their difference between two semiconductors under one contact was 0.42 eV off (root mean square), or 0.38 eV without two partly finished cases. Diamond, SiC, GaN and ZnO were then set aside, as their barriers had been 0.6 to 1.2 eV off in separate checks of changing the contact, and on the other eleven it was 0.30 eV off, against 0.58 eV for predicting none, with barriers that were 0.16 eV too low on average, and nearly 0.4 eV on ZnS, ZnTe and CdTe. The difference between two contacts on one III–V crystal was worse than predicting none, and so was that between two nitrides or other such compounds on Si or Ge. On Ge, counting a later comparison, six of the seven contacts that were calculated under 0.35 eV measure 0.49 to 0.60. The ordered alloys, InAs, GaSb, AlSb, AlP, BP, BAs, BeTe, CdSe, the polar faces of CdS, compound contacts on any of these but Si and Ge, hole barriers, interface energies and the effect of changing the face are unchecked.", "properties": {"electron barrier": {"bar": "missed, with an error in a change of 0.42 eV, against a bar of 0.40 and 1.50 for predicting no change, once two partly finished cases are counted", "least_change_taken_as_resolved": "0.45 eV"}}, "failed": {"a barrier's change between two contacts on one III–V crystal": "an error in a change of 0.22 eV, against a bar of 0.40 and 0.17 for predicting no change", "a barrier's change between two nitrides or other such compounds on Si or Ge": "an error in a change of 0.36 eV, against a bar of 0.40 and 0.26 for predicting no change"}}, "notes": ["arsenic's chemical potential is against its layers as r²SCAN relaxed them, which lie much further apart than in grey arsenic", "every interface is clean and at 0 K; the search lets the outer 3 to 4 Å of each crystal mix, which for a reactive metal can take up most or all of the contact, as that may be only 11 Å thick", "the search is short and can miss the lowest arrangement, and the barriers have no image lowering or band bending", "the k-mesh is shifted to leave out the zone's centre, so states at a band's very edge aren't sampled; a negative barrier means that the Fermi level lies in the band, and its size is rough", "VASP supplied the band edges' small steps from the k-mesh to the true extrema, and the spin–orbit shift", "the two mixed elements' chemical potentials differ as the energies of formation of InAs and InP do, or as nearly as the contact allows", "In₂AsP is an ordered crystal, which stands for the alloy with equal parts"], "caution": "Some of these results are doubtful; see the notes after them.", "electron_barrier_eV": 0.05, "hole_barrier_eV": 0.7, "hse06_band_gap_eV": 0.75, "interface_energy_J_per_m2": -0.08, "interface_energy_with_no_reservoir_J_per_m2": 0.72, "values_are": "means over the cells", "cells_without_a_result": 0, "barrier_standard_error_eV": 0.14, "barrier_standard_error_is": "from the 0.14 eV by which such a contact's cells usually scatter", "chemical_potentials_against_the_elements_eV": {"In": -0.37, "As": -0.39, "P": -0.37, "Zr": -0.99, "Si": -0.5}, "cells": [{"contact_face": "(010)", "contact_strains_percent": [3.6, 3.0], "area_angstrom2": 72.2, "formula": "As20In36P22Si30Zr20", "electron_barrier_eV": 0.05, "hole_barrier_eV": 0.7, "interface_energy_J_per_m2": -0.08, "k_mesh": [4, 4, 1], "largest_force_eV_per_angstrom": 0.045, "relaxation_settled": true, "thickest_mixed_layer_angstrom": 0.0, "contact_atoms": 50, "contact_atoms_over_3.6_angstrom_from_the_semiconductors": 20, "structure_from_the_learned_potential": {"lattice_angstrom": [[8.495, 0.0, 0.0], [0.0, 8.496, 0.0], [2.177, -2.221, 41.455]], "species": ["Si", "Si", "Si", "Si", "Si", "Si", "Si", "Si", "Si", "Si", "Zr", "Zr", "Zr", "Zr", "Zr", "P", "P", "P", "P", "P", "In", "In", "In", "In", "As", "As", "As", "As", "In", "In", "In", "In", "P", "P", "P", "P", "In", "In", "In", "In", "As", "As", "As", "As", "In", "In", "In", "In", "P", "P", "P", "P", "In", "In", "In", "In", "As", "As", "As", "As", "In", "In", "In", "In", "P", "P", "P", "P", "In", "In", "In", "In", "As", "As", "As", "As", "In", "In", "In", "In", "P", "P", "P", "P", "In", "In", "In", "In", "As", "As", "As", "As", "P", "Zr", "Zr", "Zr", "Zr", "Zr", "Si", "Si", "Si", "Si", "Si", "Si", "Si", "Si", "Si", "Si", "Zr", "Zr", "Zr", "Zr", "Zr", "Si", "Si", "Si", "Si", "Si", "Si", "Si", "Si", "Si", "Si", "Zr", "Zr", "Zr", "Zr", "Zr"], "cartesian_positions_angstrom": [[4.255, 6.384, -17.114], [6.814, 5.562, -17.09], [1.697, 7.214, -17.09], [0.01, 2.14, -17.085], [5.953, 2.978, -17.084], [2.557, 1.294, -17.082], [0.87, 4.688, -17.081], [7.64, 8.08, -17.08], [3.418, 3.824, -17.078], [5.095, 0.456, -17.077], [5.135, 4.727, -14.995], [3.38, 8.041, -14.993], [1.704, 2.992, -14.962], [6.817, 1.28, -14.961], [0.011, 6.382, -14.926], [7.7, 3.826, -14.212], [0.816, 0.444, -14.209], [5.844, 7.267, -14.174], [2.675, 5.495, -14.168], [4.258, 2.135, -13.898], [4.58, 0.084, -12.092], [3.918, 4.169, -12.088], [8.266, 4.905, -11.953], [0.229, 7.851, -11.959], [6.121, 4.365, -10.542], [2.375, 8.389, -10.542], [6.624, 0.111, -10.488], [1.874, 4.147, -10.487], [6.339, 6.46, -8.946], [6.378, 2.246, -8.962], [2.156, 6.296, -8.947], [2.115, 2.013, -8.963], [8.495, 6.372, -7.501], [8.495, 2.124, -7.501], [4.247, 6.372, -7.501], [4.247, 2.124, -7.501], [0.0, 0.0, -6.048], [8.495, 4.248, -6.048], [4.247, 0.0, -6.048], [4.247, 4.248, -6.048], [6.371, 8.496, -4.501], [6.371, 4.248, -4.501], [2.124, 8.496, -4.501], [2.124, 4.248, -4.501], [6.371, 6.372, -2.952], [6.371, 2.124, -2.952], [2.124, 6.372, -2.952], [2.124, 2.124, -2.952], [8.495, 6.372, -1.5], [8.495, 2.124, -1.5], [4.247, 6.372, -1.5], [4.247, 2.124, -1.5], [0.0, 0.0, -0.047], [8.495, 4.248, -0.047], [4.247, 0.0, -0.047], [4.247, 4.248, -0.047], [6.371, 8.496, 1.5], [6.371, 4.248, 1.5], [2.124, 8.496, 1.5], [2.124, 4.248, 1.5], [6.371, 6.372, 3.048], [6.371, 2.124, 3.048], [2.124, 6.372, 3.048], [2.124, 2.124, 3.048], [8.495, 6.372, 4.501], [8.495, 2.124, 4.501], [4.247, 6.372, 4.501], [4.247, 2.124, 4.501], [0.0, 0.0, 5.954], [8.495, 4.248, 5.954], [4.247, 0.0, 5.954], [4.247, 4.248, 5.954], [6.371, 8.496, 7.501], [6.371, 4.248, 7.501], [2.124, 8.496, 7.501], [2.124, 4.248, 7.501], [6.272, 6.381, 9.057], [6.46, 2.116, 9.062], [2.038, 6.344, 9.032], [2.202, 2.152, 9.032], [4.328, 1.948, 10.502], [8.403, 6.545, 10.505], [4.14, 6.178, 10.512], [0.106, 2.293, 10.528], [3.595, 8.321, 11.857], [0.632, 0.162, 11.893], [8.475, 4.469, 11.977], [4.273, 4.012, 11.999], [6.424, 4.176, 13.847], [1.334, 5.763, 14.09], [4.755, 7.593, 14.13], [3.037, 2.547, 14.136], [8.111, 0.726, 14.186], [2.148, 8.421, 14.922], [7.298, 6.744, 14.97], [5.601, 1.61, 14.974], [3.866, 5.034, 14.997], [0.488, 3.264, 14.998], [3.874, 0.772, 17.07], [8.12, 5.006, 17.077], [4.752, 3.323, 17.082], [5.594, 5.864, 17.084], [3.011, 6.726, 17.084], [0.489, 7.548, 17.086], [7.268, 2.464, 17.095], [1.355, 1.607, 17.095], [6.432, 8.413, 17.096], [2.176, 4.156, 17.099], [6.433, 4.164, 19.219], [1.327, 5.861, 19.213], [8.135, 0.76, 19.212], [4.727, 7.565, 19.203], [3.042, 2.46, 19.211], [7.277, 6.714, 19.968], [2.185, 8.409, 19.972], [0.489, 3.308, 19.964], [5.586, 1.611, 19.967], [3.88, 5.015, 19.961], [5.577, 5.865, 21.492], [0.485, 7.566, 21.495], [7.286, 2.466, 21.494], [3.885, 0.762, 21.493], [2.185, 4.164, 21.488], [6.432, 8.412, 22.245], [1.34, 1.617, 22.256], [8.131, 5.024, 22.244], [4.732, 3.307, 22.243], [3.03, 6.711, 22.256]]}, "structure_relaxed_in_r2scan": {"lattice_angstrom": [[8.495, 0.0, 0.0], [0.0, 8.496, 0.0], [2.179, -2.218, 41.498]], "species": ["Si", "Si", "Si", "Si", "Si", "Si", "Si", "Si", "Si", "Si", "Zr", "Zr", "Zr", "Zr", "Zr", "P", "P", "P", "P", "P", "In", "In", "In", "In", "As", "As", "As", "As", "In", "In", "In", "In", "P", "P", "P", "P", "In", "In", "In", "In", "As", "As", "As", "As", "In", "In", "In", "In", "P", "P", "P", "P", "In", "In", "In", "In", "As", "As", "As", "As", "In", "In", "In", "In", "P", "P", "P", "P", "In", "In", "In", "In", "As", "As", "As", "As", "In", "In", "In", "In", "P", "P", "P", "P", "In", "In", "In", "In", "As", "As", "As", "As", "P", "Zr", "Zr", "Zr", "Zr", "Zr", "Si", "Si", "Si", "Si", "Si", "Si", "Si", "Si", "Si", "Si", "Zr", "Zr", "Zr", "Zr", "Zr", "Si", "Si", "Si", "Si", "Si", "Si", "Si", "Si", "Si", "Si", "Zr", "Zr", "Zr", "Zr", "Zr"], "cartesian_positions_angstrom": [[4.254, 6.384, -17.125], [6.816, 5.556, -17.098], [1.691, 7.213, -17.098], [0.006, 2.136, -17.102], [5.954, 2.973, -17.1], [2.553, 1.299, -17.099], [0.868, 4.679, -17.095], [7.639, 8.088, -17.095], [3.418, 3.821, -17.094], [5.089, 0.452, -17.094], [5.13, 4.738, -15.018], [3.38, 8.028, -15.017], [1.689, 2.971, -14.976], [6.82, 1.299, -14.977], [0.007, 6.383, -14.939], [7.71, 3.834, -14.218], [0.798, 0.436, -14.216], [5.821, 7.295, -14.173], [2.688, 5.469, -14.171], [4.253, 2.133, -13.887], [4.621, 0.107, -12.098], [3.879, 4.155, -12.098], [8.267, 4.907, -11.975], [0.232, 7.851, -11.976], [6.107, 4.368, -10.554], [2.392, 8.385, -10.554], [6.64, 0.114, -10.47], [1.859, 4.142, -10.471], [6.335, 6.454, -8.955], [6.378, 2.252, -8.967], [2.16, 6.298, -8.956], [2.116, 2.004, -8.967], [8.495, 6.372, -7.501], [8.495, 2.124, -7.501], [4.247, 6.372, -7.501], [4.247, 2.124, -7.501], [0.0, 0.0, -6.048], [8.495, 4.248, -6.048], [4.247, 0.0, -6.048], [4.247, 4.248, -6.048], [6.371, 8.496, -4.501], [6.371, 4.248, -4.501], [2.124, 8.496, -4.501], [2.124, 4.248, -4.501], [6.371, 6.372, -2.952], [6.371, 2.124, -2.952], [2.124, 6.372, -2.952], [2.124, 2.124, -2.952], [8.495, 6.372, -1.5], [8.495, 2.124, -1.5], [4.247, 6.372, -1.5], [4.247, 2.124, -1.5], [0.0, 0.0, -0.047], [8.495, 4.248, -0.047], [4.247, 0.0, -0.047], [4.247, 4.248, -0.047], [6.371, 8.496, 1.5], [6.371, 4.248, 1.5], [2.124, 8.496, 1.5], [2.124, 4.248, 1.5], [6.371, 6.372, 3.048], [6.371, 2.124, 3.048], [2.124, 6.372, 3.048], [2.124, 2.124, 3.048], [8.495, 6.372, 4.501], [8.495, 2.124, 4.501], [4.247, 6.372, 4.501], [4.247, 2.124, 4.501], [0.0, 0.0, 5.954], [8.495, 4.248, 5.954], [4.247, 0.0, 5.954], [4.247, 4.248, 5.954], [6.371, 8.496, 7.501], [6.371, 4.248, 7.501], [2.124, 8.496, 7.501], [2.124, 4.248, 7.501], [6.256, 6.38, 9.064], [6.48, 2.116, 9.067], [2.033, 6.339, 9.04], [2.207, 2.155, 9.039], [4.34, 1.927, 10.479], [8.393, 6.572, 10.484], [4.128, 6.16, 10.519], [0.119, 2.316, 10.534], [3.589, 8.317, 11.858], [0.623, 0.172, 11.904], [8.453, 4.515, 11.965], [4.307, 3.971, 11.984], [6.421, 4.177, 13.831], [1.299, 5.748, 14.078], [4.743, 7.614, 14.129], [3.066, 2.567, 14.119], [8.13, 0.717, 14.195], [2.15, 8.423, 14.931], [7.284, 6.754, 14.984], [5.624, 1.602, 14.986], [3.852, 5.034, 15.018], [0.502, 3.267, 15.022], [3.888, 0.774, 17.082], [8.117, 5.002, 17.094], [4.751, 3.327, 17.096], [5.603, 5.869, 17.095], [3.011, 6.732, 17.089], [0.483, 7.557, 17.096], [7.266, 2.465, 17.107], [1.353, 1.608, 17.103], [6.433, 8.417, 17.108], [2.179, 4.161, 17.109], [6.431, 4.166, 19.242], [1.331, 5.871, 19.228], [8.134, 0.766, 19.235], [4.732, 7.564, 19.226], [3.039, 2.459, 19.228], [7.282, 6.715, 19.971], [2.186, 8.413, 19.979], [0.488, 3.315, 19.965], [5.583, 1.615, 19.97], [3.881, 5.017, 19.964], [5.577, 5.867, 21.521], [0.484, 7.565, 21.526], [7.286, 2.466, 21.522], [3.886, 0.765, 21.525], [2.185, 4.165, 21.516], [6.432, 8.414, 22.261], [1.338, 1.622, 22.269], [8.138, 5.017, 22.263], [4.726, 3.315, 22.263], [3.032, 6.709, 22.269]]}}], "notes_on_the_results": {"notes": ["in cell 1 the two interfaces together are rich in the semiconductor's anions, as the search could choose among a face's endings and add atoms; a real contact with fewer to draw on could have another barrier", "at electron barriers under 0.10 eV the Fermi level is inside r²SCAN's own conduction band, whose electrons may hold the barrier up", "a negative interface energy may mean that the two crystals gain by reacting, or may come from where a free chemical potential was put in its range. The barrier is that of the arrangements found, and another search could give a different one", "the search could add or remove atoms at the chemical potentials given, as if from a reservoir, and the interface energy includes what that gained; had the two crystals been their only source, with pure elements left over or the alloy's proportions shifted, the same cells would give 0.72 J/m², or less if those elements reacted in turn", "along (001) this ordered alloy is a stack of pure planes, and the search tried only three of each face's four endings, so which parent compound's layer meets the contact, and a surplus of up to a plane, may come from that limit or from only a slight preference"]}, "run_times": ["structure search with the learned potential PET-MAD (128 atoms): 849 s on 16 vCPUs (AMD EPYC).", "r²SCAN relaxation in our DFT code (128 atoms): 151 s on 16 vCPUs (Intel Xeon).", "r²SCAN single point in our DFT code (128 atoms): 976 s on 16 vCPUs (Intel Xeon)."]}